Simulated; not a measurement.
{"formula": "Ti2Ni", "space_group": "I4/mcm", "property": "orbital make-up of the electronic states", "method": {"name": "r²SCAN, with Löwdin's projections of the states", "program": "our DFT code", "known_error": "In our tests on 61 crystals, our DFT code and VASP agreed within 0.05 eV on a centre and 1 point on a share nine times in ten, but another choice of orbitals often changes a share by 10 to 60% of itself, and typically moves a centre by 0.1 eV, or by 0.3 for an early metal's d and 0.7 for a metal's p."}, "notes": ["Our DFT code projects the states on free atoms' orbitals, made orthogonal by Löwdin's method, and our own script averages over energy, so counts and shares are approximate.", "A shell's centre is the mean energy of the middle 80% of its filled states, over all its element's atoms, and its marks are the means around their 10% and 90% points. Its count includes its share of the bonds, so a formally empty shell has one too.", "Energies are from the Fermi level, and states are counted down to −12 eV, or −17 for Ti 3d. A shell may have gaps between its marks, so its centre is a mean and needn't be a level. Weight in a distant band can pull a mark far out, and the centre too.", "Densities of states are of both spins, and are converged to about 5%, except beside narrow peaks and in dips. Those at the Fermi level are averaged over about 0.1 eV, so beside a steep edge they take in its tail.", "The rest of the states lies in shells that aren't named, such as most elements' outer s, or in no orbital, as between the atoms. Most metals' empty p shells aren't projected on, so their neighbours' counts and shares take in part of that weight.", "The remaining notes are on the crystal's structure and ground state.", "r²SCAN can give a metal moments that are too large, or that the real one lacks, and can choose the wrong order."], "structure": {"cell": {"a": 6.018, "c": 4.951}, "sites": [["Ti", "8h", 0.1621, 0.6621, 0], ["Ni", "4a", 0, 0, 0.25]], "relaxed_in": "r²SCAN", "starting_structure": "a calculated one from the Alexandria database"}, "values": {"filled_shells": {"Ti 3d": {"electrons_per_atom": 2.9, "centre_eV": -1.4, "lower_mark_eV": -3.5, "upper_mark_eV": -0.2}, "Ni 3d": {"electrons_per_atom": 8.8, "centre_eV": -2.68, "lower_mark_eV": -3.6, "upper_mark_eV": -1.5}}, "states_at_the_fermi_level_per_eV_per_atom": 0.97, "mean_states_per_eV_per_atom_in_ranges_from_the_fermi_level": {"−1.5 to 0 eV": 1.08, "−0.3 to 0 eV": 1.29, "0 to 0.3 eV": 0.8, "0 to 1.5 eV": 1.1}, "shares_at_the_fermi_level_percent": {"Ti 3d": 75, "Ni 3d": 13, "the rest": 12}, "states_at_the_fermi_level_per_eV_per_atom_of_its_element": {"Ti 3d": 1.1, "Ni 3d": 0.37}}, "ground_state": {"method": "r²SCAN", "program": "our DFT code", "energy_above_hull_meV_per_atom": 10, "magnetic_order": "antiferromagnetic"}, "notes_on_the_results": {"notes": ["Within 1.5 eV of the Fermi level the density of states, per eV and atom and averaged over about 0.1 eV, is highest (1.66) at −0.40 eV. It stays above half of that from −0.88 to +0.08 eV. Within 1.5 eV of the Fermi level it is lowest (0.56) at −1.25 eV.", "The remaining notes are on the crystal's structure and ground state.", "The crystal lies 10 meV per atom above another structure of this formula, a measured one (COD 1527848) in space group Fd-3m."]}, "run_times": {"this_property": ["Our DFT code, r²SCAN single point with density of states (6 atoms, 9×9×9 k-mesh, 17×17×17 k-mesh for the density of states, spin-polarised): 87 s on 16 vCPUs (Intel Xeon)."]}}